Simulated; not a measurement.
{"formula": "NiIr", "space_group": "P4/nmm", "property": "relaxed structure and formation energy", "method": {"name": "r²SCAN", "program": "dft", "known_error": "On magnetic metals in our tests, it missed measured formation enthalpies by 0.08 eV per atom and volumes by 2% on average. Its competing phases and elements may have used any of our builds. Put on one zero, their energies agreed within 0.13 meV per atom in nine of ten, but about one magnetic run in fifty ended in another state."}, "notes": ["A learned potential took the relaxation's first steps, and DFT finished it. No distortion of lower symmetry was looked for, except any that an order of spins or orbitals brings, so the crystal may be unstable against one.", "The values with spin–orbit coupling rest on a further run, with no atom moved and the spins started along c. All the others leave it out.", "The hull is built from a list of measured and predicted phases of these elements, in the same method. Most of those were relaxed by a learned potential and then loosely by DFT, which in a few left the potential's cell as it was.", "In our tests the cohesive energies of 22 transition metals missed by 0.4 eV per atom on average, and a compound carries its elements' errors in proportion.", "The states at the Fermi level are averaged over about 0.1 eV.", "The formation energy is relative to ferromagnetic fcc Ni and fcc Ir.", "r²SCAN can give a metal moments that are too large, or that the real one lacks, and can choose the wrong order."], "structure": {"origin_choice": 2, "cell": {"a": 2.674, "c": 7.014}, "sites": [["Ni", "2c", 0.25, 0.25, 0.1142], ["Ir", "2c", 0.25, 0.25, 0.6346]], "relaxed_in": "r²SCAN", "before_relaxation": {"source": "a calculated one from the Alexandria database", "space_group": "P4/nmm", "origin_choice": 2, "cell": {"a": 2.703, "c": 7.034}, "sites": [["Ni", "2c", 0.25, 0.25, 0.1144], ["Ir", "2c", 0.25, 0.25, 0.6345]]}}, "values": {"formation_energy_eV_per_atom": 0.049, "energy_above_hull_meV_per_atom": 70, "cohesive_energy_eV_per_atom": 5.84, "band_gap_eV": 0.0, "states_at_fermi_level_per_eV_per_atom": 1.13, "unenhanced_sommerfeld_coefficient_mJ_per_K2_per_mol_of_atoms": 2.67, "density_g_per_cm3": 16.61, "volume_Å3_per_atom": 12.54, "magnetic_order": "antiferromagnetic", "kind_of_order_is_decided_in_this_method": true, "net_moment_μB_per_formula_unit": 0.0, "formation_energy_with_spin_orbit_eV_per_atom": 0.044, "band_gap_with_spin_orbit_eV": 0.0, "states_at_fermi_level_with_spin_orbit_per_eV_per_atom": 1.17, "dimensions_of_bonding": 3, "is_polar": false, "nearest_neighbours_Å": {"Ni–Ni": 2.48, "Ni–Ir": 2.58}, "neighbours": {"Ni": "8 Ni (4 at 2.48 and 4 at 2.67 Å) and 4 Ir at 2.58 Å [cuboctahedron]", "Ir": "4 Ni at 2.58 Å and 8 Ir at 2.67 Å [cuboctahedron]"}, "lowest_mixture_of_other_formulas": [{"formula": "NiIr2", "space_group": "Immm", "share_of_atoms": 0.75, "formation_energy_eV_per_atom": -0.007, "structure_is_from": "Alexandria"}, {"formula": "Ni", "share_of_atoms": 0.25}], "energy_above_that_mixture_meV_per_atom": 54}, "notes_on_the_results": {"notes": ["The crystal lies 70 meV per atom above another structure of this formula, one from Alexandria in space group I4_1/amd. That structure has a formation energy of −0.021 eV per atom and 12.4 Å³ per atom, and is listed with 4 atoms in its primitive cell. On its own mesh of k-points, that structure's gap is zero in r²SCAN."]}, "run_times": {"relaxation_and_ground_state": ["The learned potential PET-OMat, first guess at the structure, which DFT may not use (4 atoms): 8 s on 4 vCPUs (Intel Xeon).", "r²SCAN single point, 9 runs: from 9 s (4 atoms, 196 k-points, spin-polarised) to 22 s (4 atoms, 864 k-points, spin-polarised, light settings) on 4 vCPUs (Intel Xeon), summing to 2.2 min.", "r²SCAN single point, 3 runs (spin-polarised): from 7 s (8 atoms, 432 k-points, light settings) to 24 s (16 atoms, 256 k-points, light settings) on 16 vCPUs, summing to 41 s.", "r²SCAN relaxation, 2 runs (4 atoms, 726 k-points, 6 steps): 12 s and 21 s (spin-polarised) on 4 vCPUs (Intel Xeon).", "r²SCAN relaxation, 4 runs (spin-polarised): from 11 s (4 atoms, 4,332 k-points, 5 steps) to 49 s (8 atoms, 396 k-points, 7 steps) on 16 vCPUs, summing to 1.7 min.", "r²SCAN single point, 2 runs (8 atoms, spin-polarised, light settings): 2.9 min (432 k-points) and 3.0 min (512 k-points) on 4 vCPUs (Intel Xeon).", "r²SCAN single point, 2 runs (spin-polarised, light settings): 56 s (8 atoms, 486 k-points) and 1.7 min (16 atoms, 216 k-points) on 16 vCPUs (Intel Xeon).", "r²SCAN single point with band energies (8 atoms, 2,166 k-points, bands at 223 k-points, spin-polarised): 17 s on 16 vCPUs (AMD EPYC).", "r²SCAN single point with density of states (8 atoms, 196 k-points, 1,568-point k-mesh for the density of states, spin-polarised): 7 s on 16 vCPUs (AMD EPYC).", "r²SCAN+SOC single point with density of states (8 atoms, 196 k-points, 1,568-point k-mesh for the density of states): 40 s on 16 vCPUs (Intel Xeon).", "Together these used 2.2 vCPU-hours."]}}